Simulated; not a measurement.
{"formula": "CaGa4S7", "space_group": "Pmn2_1", "property": "relaxed structure and formation energy", "method": {"name": "r²SCAN", "program": "dft", "known_error": "On compounds other than oxides and halides in our tests, it missed measured formation enthalpies by 0.06 eV per atom and volumes by 1.6% on average. Its competing phases and elements may have used one too. Put on one zero, their energies agreed within 0.13 meV per atom in nine of ten, but about one magnetic run in fifty ended in another state."}, "notes": ["A learned potential took the relaxation's first steps, and DFT finished it. No distortion of lower symmetry was looked for, except any that an order of spins or orbitals brings, so the crystal may be unstable against one.", "The hull is built from a list of measured and predicted phases of these elements, in the same method. Most of those were relaxed by a learned potential and then loosely by DFT, which in a few left the potential's cell as it was.", "A label such as Ga1 counts that element's sites, in the structure's order.", "The formation energy is relative to fcc Ca, α-Ga and orthorhombic S₈.", "Our list of phases has no other structure of this formula, so none was compared.", "The gap in r²SCAN is typically 20 to 30% too narrow, by our tests."], "structure": {"cell": {"a": 15.043, "b": 6.261, "c": 6.08}, "sites": [["Ca", "2a", 0, 0.0802, 0], ["Ga", "4b", 0.1209, 0.6512, 0.2265], ["Ga", "4b", 0.2491, 0.8336, 0.7377], ["S", "2a", 0, 0.8192, 0.3668], ["S", "4b", 0.1158, 0.7246, 0.86], ["S", "4b", 0.1168, 0.303, 0.3202], ["S", "4b", 0.249, 0.8128, 0.3539]], "relaxed_in": "r²SCAN", "before_relaxation": {"source": "a calculated one from the Alexandria database", "space_group": "Pmn2_1", "cell": {"a": 15.162, "b": 6.345, "c": 6.16}, "sites": [["Ca", "2a", 0, 0.078, 0], ["Ga", "4b", 0.1213, 0.6504, 0.2111], ["Ga", "4b", 0.2484, 0.836, 0.7241], ["S", "2a", 0, 0.8137, 0.3559], ["S", "4b", 0.1146, 0.7312, 0.8477], ["S", "4b", 0.1175, 0.3031, 0.3041], ["S", "4b", 0.249, 0.8121, 0.3407]]}}, "values": {"formation_energy_eV_per_atom": -1.058, "energy_above_hull_meV_per_atom": 50, "cohesive_energy_eV_per_atom": 3.9, "band_gap_eV": 3.18, "gap_is_direct": true, "least_direct_gap_eV": 3.18, "density_g_per_cm3": 3.15, "volume_Å3_per_atom": 23.86, "magnetic_order": "none", "dimensions_of_bonding": 3, "is_polar": true, "nearest_neighbours_Å": {"Ga–S": 2.24, "Ca–S": 2.76}, "neighbours": {"Ca": "5 S (1 at 2.76, 2 at 2.95 and 2 at 2.97 Å)", "Ga1 and Ga2": "4 S at 2.24 to 2.34 Å [GaS₄ tetrahedron, angles 102 to 128°]", "S1, S2 and S3": "2 Ga at 2.24 to 2.28 Å (107 to 111° apart) and 1 Ca at 2.76 to 2.97 Å", "S4": "3 Ga (1 at 2.31, 1 at 2.32 and 1 at 2.34 Å)"}, "shortest_distances_of_other_pairs_Å": {"Ca–Ga": 3.52, "Ga–Ga": 3.61}, "lowest_mixture_of_other_formulas": [{"formula": "CaGa2S4", "space_group": "Fddd", "share_of_atoms": 0.583, "formation_energy_eV_per_atom": -1.319, "structure_is_from": "the Materials Project"}, {"formula": "Ga2S3", "space_group": "Cc", "share_of_atoms": 0.417, "formation_energy_eV_per_atom": -0.813, "structure_is_from": "the Materials Project"}], "energy_above_that_mixture_meV_per_atom": 50}, "notes_on_the_results": {"notes": ["Through its 5 S, Ca shares edges with 2 Ga, and corners with 6 Ga. Through its 4 S, Ga1 shares an edge with 1 Ca, and corners with 1 Ca and 5 Ga (Ga–S–Ga 107 to 111°). Through its 4 S, Ga2 shares corners with 2 Ca and 6 Ga (Ga–S–Ga 105 to 111°).", "The relaxed crystal is itself among the listed phases, one built by analogy with a form of BaGa₄S₇.", "No moments survive from a start with parallel spins.", "The band gap is direct, at Γ. The valence bands are as high at the zone-boundary point k = (0, 0.5, 0), to within 0.01 eV. Here k is in the reciprocal axes of the conventional cell."]}, "run_times": {"relaxation_and_ground_state": ["The learned potential PET-MAD, first guess at the structure, which DFT may not use (24 atoms): 11 s on 4 vCPUs (AMD EPYC).", "r²SCAN single point (24 atoms, 18 k-points, spin-polarised): 44 s on 4 vCPUs (AMD EPYC).", "r²SCAN single point (24 atoms, 72 k-points): 15 s on 16 vCPUs (AMD EPYC).", "r²SCAN relaxation (24 atoms, 18 k-points, 5 steps): 15 s on 16 vCPUs (AMD EPYC).", "r²SCAN single point with band energies, 2 runs (24 atoms, 18 k-points): 16 s (bands at 15 k-points) and 30 s (bands at 49 k-points) on 16 vCPUs (AMD EPYC).", "Together these used 24 vCPU-minutes."]}}